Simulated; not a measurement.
{"formula": "Ba2CaCeGd2Cu2Ti2O14", "space_group": "P4mm", "property": "orbital make-up of the electronic states", "method": {"name": "r²SCAN+U (U = 3 eV on Cu and 1.4 eV on Ti), with Löwdin's projections of the states", "program": "our DFT code", "known_error": "In our tests on eleven compounds of Cr to Ni, VASP's U, which acts on other orbitals than our DFT code's, gave the d states 1 to 9 points more of the valence edge, in one made the lowest empty state another band's, and moved the d states' centre up by up to 0.4 eV and the anion's p down by up to 0.6 in the five where those were compared, while another choice of orbitals often changes a share by 10 to 60% of itself."}, "notes": ["Our DFT code projects the states on free atoms' orbitals, made orthogonal by Löwdin's method, and our own script averages over energy, so counts and shares are approximate.", "A shell's centre is the mean energy of the middle 80% of its filled states, over all its element's atoms, and its marks are the means around their 10% and 90% points. Its count includes its share of the bonds, so a formally empty shell has one too.", "What a shell has below the lowest energy that is counted, as in the 2s bands of N, O and F, is left out, so its count can be short.", "r²SCAN puts Gd's filled 4f states about 3 eV too high, and its empty ones too low.", "Energies are from the valence-band top, and states are counted down to −12 eV, or −17 for Ba 5p. A shell may have gaps between its marks, so its centre is a mean and needn't be a level. Weight in a distant band can pull a mark far out, and the centre too.", "The U lowers the filled states of the shell that it acts on and raises the empty ones, so these figures depend on its size.", "The shares of the highest filled and the lowest empty state are means over any states that are degenerate with them. Those within 0.3 eV can differ, since a flatter band nearby can outweigh that state.", "The rest of the states lies in shells that aren't named, such as most elements' outer s, or in no orbital, as between the atoms. Most metals' empty p shells aren't projected on, so their neighbours' counts and shares take in part of that weight.", "The empty d shells of Ba and Ca are projected on for the shares, and not for the counts.", "The remaining notes are on the crystal's structure and ground state.", "In our tests on ten oxides and oxychlorides of divalent Cu, the gap in r²SCAN with a U missed measured ones by 0.4 eV on average, and was from 1.0 too narrow to 0.4 too wide.", "r²SCAN+U can choose the wrong magnetic order, or give one to a crystal that really has none."], "caution": "The crystal's structure or ground state is in some doubt; see the notes after the results.", "values": {"filled_shells": {"Ba 5p": {"electrons_per_atom": 5.9, "centre_eV": -11.51, "lower_mark_eV": -12.1, "upper_mark_eV": -10.0}, "Ce 5d": {"electrons_per_atom": 1.4, "centre_eV": -3.81, "lower_mark_eV": -5.4, "upper_mark_eV": -2.2}, "Ce 4f": {"electrons_per_atom": 0.9, "centre_eV": -2.27, "lower_mark_eV": -3.7, "upper_mark_eV": -1.4}, "Gd 5d": {"electrons_per_atom": 1.2, "centre_eV": -3.28, "lower_mark_eV": -5.1, "upper_mark_eV": -1.6}, "Gd 4f": {"electrons_per_atom": 7.1, "centre_eV": -3.35, "lower_mark_eV": -4.0, "upper_mark_eV": -2.5}, "Cu 3d": {"electrons_per_atom": 9.2, "centre_eV": -4.07, "lower_mark_eV": -5.8, "upper_mark_eV": -1.8}, "Ti 3d": {"electrons_per_atom": 1.9, "centre_eV": -4.05, "lower_mark_eV": -5.5, "upper_mark_eV": -2.4}, "O 2p": {"electrons_per_atom": 5.0, "centre_eV": -2.89, "lower_mark_eV": -5.1, "upper_mark_eV": -1.2}}, "shares_within_0.3_eV_of_the_valence_band_top_percent": {"O 2p": 70, "Cu 3d": 23, "Gd 4f": 1, "Gd 5d": 1, "the rest": 4}, "shares_within_0.3_eV_of_the_conduction_band_bottom_percent": {"Cu 3d": 57, "O 2p": 16, "Ce 4f": 15, "Ce 5d": 1, "the rest": 11}, "shares_of_the_highest_filled_state_percent": {"O 2p": 73, "Cu 3d": 21, "Gd 4f": 1, "Gd 5d": 1, "the rest": 3}, "shares_of_the_lowest_empty_state_percent": {"Cu 3d": 63, "O 2p": 13, "Ce 4f": 10, "Ce 5d": 1, "the rest": 14}}, "structure": {"cell": {"a": 3.882, "c": 20.554}, "sites": [["Ba", "1a", 0, 0, 0], ["Ba", "1b", 0.5, 0.5, 0.487], ["Ca", "1a", 0, 0, 0.8113], ["Ce", "1b", 0.5, 0.5, 0.3037], ["Gd", "1a", 0, 0, 0.1782], ["Gd", "1b", 0.5, 0.5, 0.6853], ["Cu", "1a", 0, 0, 0.391], ["Cu", "1b", 0.5, 0.5, 0.0973], ["Ti", "1a", 0, 0, 0.5989], ["Ti", "1b", 0.5, 0.5, 0.8921], ["O", "1a", 0, 0, 0.5085], ["O", "1a", 0, 0, 0.6989], ["O", "1b", 0.5, 0.5, 0.7873], ["O", "1b", 0.5, 0.5, 0.982], ["O", "2c", 0.5, 0, 0.1075], ["O", "2c", 0.5, 0, 0.2473], ["O", "2c", 0.5, 0, 0.3827], ["O", "2c", 0.5, 0, 0.6078], ["O", "2c", 0.5, 0, 0.8839]], "relaxed_in": "r²SCAN+U (U = 3 eV on Cu and 1.4 eV on Ti)", "starting_structure": "a calculated one from the Materials Project"}, "ground_state": {"method": "r²SCAN+U", "program": "our DFT code", "energy_above_hull_meV_per_atom": 21, "magnetic_order": "antiferromagnetic"}, "notes_on_the_results": {"notes": ["The highest energy at which Ba 5p holds most of the states is −10.72 eV, and the next band begins 3.40 eV above that.", "The d shells of Ba, Ca, Ce and Gd are wide enough to take in part of the neighbours' states, so their weight in the filled states can be too high.", "These states are calculated without spin–orbit coupling, which would split Ba 5p, Ce 4f and Gd 4f.", "The remaining notes are on the crystal's structure and ground state.", "The electrons with a U may settle in several states, and this is the lowest that a search found in this cell."]}, "run_times": {"this_property": ["Our DFT code, r²SCAN+U single point with density of states, 2 runs (48 atoms, 108 k-points, 300-point k-mesh for the density of states, spin-polarised): 25 to 28 min each on 16 vCPUs (Intel Xeon).", "Of these, the runs added for the analysis of the shells (methods run: r²SCAN+U) used 6.6 vCPU-hours.", "Of these, the runs added for the analysis of the band edges (methods run: r²SCAN+U) used 7.6 vCPU-hours.", "A calculation may also rest on runs that weren't added for it."]}}